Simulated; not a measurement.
{"step": "cyclo[C(CH3)(SiCl2)CHCHCHCH]* → cyclo[C(CH3)(SiCl)CHCHCHCH]* + Cl*", "face": "PtSi(011)", "about": "Part of a network of reactions for the thermal atomic layer deposition of PtSi on itself. The slab was cut from the crystal at rev-vdW-DF2's lattice (a = 5.657, b = 3.626, c = 5.967 Å), and is 8.2 Å thick, with its lowest 50% of atoms held and Si outermost. In rev-vdW-DF2 it had the lowest surface energy of 37 endings of 9 low-index faces that aren't polar, each in its smallest cell, at chemical potentials midway between those of the film's equilibria with its two neighbouring solids. In rev-vdW-DF2's tests of this slab with Cl, CO and an adatom, a finer k-mesh than the energies' moved an energy of adsorption by up to 0.02 eV (1.4%), and more held layers by 0.11 eV (9.7%), where the percentages are of those energies' mean size.", "method": "Plane-wave PAW DFT in our DFT code. rev-vdW-DF2 made the structures and vibrations, from starts that learned potentials proposed, and r²SCAN+rVV10, optB88-vdW and RPBE are single points on those structures. optB88-vdW is close kin to rev-vdW-DF2, so their agreement shows little, and RPBE has no dispersion, so it binds large fragments too weakly. A star marks what is adsorbed. Each fragment is alone in its cell on a clean face, where a film that grows is crowded and rough. Energies are electronic, with no zero-point energy unless they say so. The slab is Pt48Si48, with its lowest 48 atoms held, in a cell of 1.58 nm² by 25 Å, with a dipole correction. Its k-mesh is 2×2 shifted for structures and 2×2 shifted for energies, which are extrapolated from a Gaussian smearing of 0.2 eV. Each energy had a search for lower electronic states. rev-vdW-DF2's also tested for a magnet, and the other methods have spin only where it found one. Wavenumbers are with the slab held still, so by the reduced mass the stretch of a bond to one of its atoms is too low, by up to about half where that atom is much the lighter. Reactants and products are each at their lowest found, and apart, from runs that aren't among those timed here. Atoms count as bonded within 1.22 times the sum of their covalent radii plus 0.1 Å, and hollows of different stacking aren't told apart.", "search": "The learned potential PET-MAD began 18 scans and 40 guesses with the bonds half made, and refined the lowest, which it also tried at 24 other places. Another learned potential climbed from 32 copies of the lowest tops. DFT tried 3 of the lowest paths, and a lower one may exist. Moves between sites and conformers are taken to be faster than the step. One calculator jumped between all these structures, which is the likely cause of any warning on its trajectory's energy.", "known_errors": ["Against 15 barriers of small molecules on Ru, Rh, Ir and NiAl, derived from measurements (three are those of functionals that match molecular beams, one of them RPBE), the mean absolute error was 0.41 eV (46% of the mean size) in rev-vdW-DF2, 0.50 (55%) in r²SCAN+rVV10, 0.35 (39%) in optB88-vdW and 0.16 (18%) in RPBE. On average rev-vdW-DF2 put the 7 from the gas 0.56 eV (77%) too low, the 5 splittings on the surface 0.29 eV (31%) too low and the 3 recombinations 0.28 eV (22%) too high. In rev-vdW-DF2, 29 differences between them of over 0.2 eV (0.87 on average) were 58% off, and 86% had the right sign. So rev-vdW-DF2 missed our pass mark (0.2 eV and 25%, with differences under 50% off and 85% right in sign). RPBE met it. Trends between faces are barely tested. No measured case had a halogen, a precursor or a large ligand, or was on Mo or a silicide.", "A random 162 steps were searched again on PET-MAD alone, about three times as hard and from another seed. In rev-vdW-DF2 its top was over 0.1 eV lower (about 14% of a typical barrier) in 24, and that much higher in 11. Only 10 of the lower ones were converged saddles that lead to the products, and those were at most 0.5 eV lower.", "As a test of the program alone, VASP made r²SCAN+rVV10 single points on the same structures for 1099 steps of smaller fragments without spin. Its barriers differed from our DFT code's by a mean 0.004 eV (0.6% of their mean size), and by at most 0.03."], "outcome": "The top is a saddle that was converged on DFT's forces, with a negative curvature along its mode. DFT relaxations from its two sides gave the structures before and after it. Those could stop at 0.05 eV/Å, so either may be a shelf and no true minimum.", "top_above_the_reactants_eV": {"rev-vdW-DF2": 0.52, "r²SCAN+rVV10": 0.52, "optB88-vdW": 0.54, "RPBE": 0.26, "range": "0.28 eV, 61% of their mean size (0.02 eV without RPBE)"}, "reaction_energy_eV": {"rev-vdW-DF2": -0.07, "r²SCAN+rVV10": -0.16, "optB88-vdW": -0.05, "RPBE": -0.32, "range": "0.27 eV, 180% of their mean size (0.11 eV without RPBE)", "signs": "agree"}, "rates": {"about": "By transition-state theory, at kT/h over the highest in free energy of the top and the two sides, with no tunnelling, diffusion or count of equivalent paths. Where two fragments meet, a constant is per site, and is to be multiplied by both coverages. The adsorbate's atoms vibrate harmonically on a rigid slab, with imaginary modes and those under 50 cm⁻¹ raised to that, which understates the entropy of what is loosely bound.", "°C": [200, 300, 400], "forward": {"rev-vdW-DF2_zero_point_change_to_the_top_eV": -0.04, "rev-vdW-DF2_prefactor_over_the_top_at_300_°C_per_s": "1.1e+13", "log10_rate_constant_per_s": {"rev-vdW-DF2": [7.9, 8.8, 9.5], "r²SCAN+rVV10": [7.8, 8.8, 9.5], "optB88-vdW": [7.6, 8.6, 9.3], "RPBE": [10.6, 11.1, 11.4], "range": [3.0, 2.5, 2.1], "range_without_RPBE": [0.3, 0.2, 0.2]}}, "backward": {"rev-vdW-DF2_zero_point_change_to_the_top_eV": -0.02, "rev-vdW-DF2_prefactor_over_the_top_at_300_°C_per_s": "5.9e+12", "log10_rate_constant_per_s": {"rev-vdW-DF2": [6.6, 7.7, 8.5], "r²SCAN+rVV10": [5.7, 7.0, 7.9], "optB88-vdW": [6.7, 7.8, 8.5], "RPBE": [6.8, 7.9, 8.6], "range": [1.1, 0.9, 0.7], "range_without_RPBE": [1.0, 0.8, 0.6]}}}, "in_rev-vdW-DF2": {"apart": {"cyclo[C(CH3)(SiCl2)CHCHCHCH]*": "Si to 1 Pt; C to 1 Si (×2)", "cyclo[C(CH3)(SiCl)CHCHCHCH]*": "Si to 1 Pt and 1 Si; C to 1 Si (×2)", "Cl*": "Cl to 1 Si"}, "along_the_path": {"before": {"eV_against_the_top_on_the_structures_mesh": -0.09, "parting_Si6–Cl8_Å": 2.38, "bonded": "Si to 1 Pt; Cl to 1 Si; C to 1 Si (×2)"}, "top": {"eV_against_the_top_on_the_structures_mesh": 0.0, "parting_Si6–Cl8_Å": 3.12, "bonded": "Si to 1 Pt; Cl to 1 Si; C to 1 Si (×2)"}, "after": {"eV_against_the_top_on_the_structures_mesh": -0.59, "parting_Si6–Cl8_Å": 4.06, "bonded": "Si to 1 Pt and 1 Si; Cl to 1 Si; C to 1 Si (×2)"}}, "at_the_top": {"bonds_to_the_slab_Å": {"Si6–Pt(s)": [2.31], "Cl8–Si(s)": [2.13], "C9–Si(s)": [1.97], "C11–Si(s)": [1.96]}, "own_bonds_Å": {"C1–C5": 1.54, "C5–Si6": 1.93, "Si6–Cl7": 2.07, "C5–C9": 1.57, "C9–C11": 1.59, "C11–C13": 1.49, "C5–C15": 1.51, "C13–C15": 1.34}, "bader_charge_e": -1.23, "bader_charges_e": {"C1": 0.02, "C5": -0.61, "Si6": 1.87, "Cl7": -0.73, "Cl8": -0.73, "C9": -0.58, "C11": -0.56, "C13": -0.03, "C15": -0.07}, "work_function_eV": {"clean": 5.07, "with_it": 4.52}, "d_band_centre_of_the_bonded_atoms_when_clean_eV": -3.52, "largest_move_of_a_slab_atom_Å": 0.24, "wavenumbers_cm-1": "57i 57 66 83 103 115 128 160 202 222 232 260 290 304 372 398 470 538 568 638 717 748 761 815 849 918 933 980 1024 1034 1054 1092 1102 1126 1189 1217 1313 1356 1438 1444 1584 2898 2933 2952 3002 3022 3078 3100", "structure_Å": "C1 0.00 0.00 3.86; H2 -0.24 1.06 3.67; H3 -0.79 -0.43 4.50; H4 0.95 -0.04 4.42; C5 0.08 -0.81 2.55; Si6 1.54 -0.22 1.45; Cl7 3.24 -0.25 2.64; Cl8 1.62 2.82 2.12; C9 -1.27 -0.80 1.77; H10 -2.01 -0.19 2.32; C11 -1.76 -2.31 1.74; H12 -2.71 -2.42 2.31; C13 -0.65 -3.06 2.39; H14 -0.67 -4.15 2.50; C15 0.36 -2.27 2.80; H16 1.27 -2.62 3.28; Pt(s) 1.20 0.49 -0.73; Si(s) 1.38 2.85 0.00; Si(s) -1.16 0.00 -0.03; Si(s) -2.22 -2.98 -0.05"}}, "doubts": ["Some of these results are doubtful; see the notes after them."], "notes_on_the_results": {"doubts": ["cyclo[C(CH3)(SiCl)CHCHCHCH]* moves an atom of the slab by 0.77 Å, so it doesn't simply lie on the face as that was cut."]}, "run_times": ["a search for a fragment's poses with the learned potential PET-MAD (112 atoms): 701 s on 16 vCPUs (AMD EPYC).", "a search for a step's saddles with the learned potential PET-MAD (112 atoms): 689 s on 16 vCPUs (Intel Xeon).", "rev-vdW-DF2 search for a saddle and its ends in our DFT code, with the learned potential PET-MAD choosing the steps (112 atoms): 2,726 s on 16 vCPUs (Intel Xeon).", "rev-vdW-DF2 relaxation of a slab in our DFT code (96 atoms): 43 s on 16 vCPUs (AMD EPYC).", "rev-vdW-DF2 single point on a slab in our DFT code, with a search for lower electronic states, 3 runs (96 to 112 atoms): 25 to 351 s each on 16 vCPUs (AMD EPYC).", "r²SCAN+rVV10 single point on a slab in our DFT code, with a search for lower electronic states, 2 runs (96 to 112 atoms): 137 to 215 s each on 16 vCPUs (AMD EPYC).", "optB88-vdW single point on a slab in our DFT code, with a search for lower electronic states, 2 runs (96 to 112 atoms): 42 to 64 s each on 16 vCPUs (AMD EPYC).", "RPBE single point on a slab in our DFT code, with a search for lower electronic states, 2 runs (96 to 112 atoms): 25 to 35 s each on 16 vCPUs (AMD EPYC).", "searches for saddles and their ends with a learned potential, and not DFT (112 atoms): 8 s on one shared H100.", "rev-vdW-DF2 force constants of an adsorbate by finite differences in our DFT code, 3 runs (112 atoms): 640 to 898 s each on 16 vCPUs (AMD EPYC)."]}